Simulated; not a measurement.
{"formula": "PbReO4Cl", "space_group": "Pmn2_1", "property": "dielectric response", "method": {"name": "r²SCAN perturbation theory, at 0 K", "program": "dft", "known_error": "In our tests of r²SCAN on salts of Pb or Bi, without spin–orbit coupling, the static permittivity was typically 17% from the measured one and up to 68% (12 crystals), and no electronic permittivity under 10 was compared with a measurement."}, "notes": ["r²SCAN can greatly overstate the polar distortion of a salt of Pb or Bi, and the frequencies and the static permittivity may then be well off.", "The indices and the reflectance, at normal incidence, hold well below the gap and above the vibrations, and the polarisability is by Clausius and Mossotti's relation. A single permittivity is a mean over directions, and the single index and the reflectance follow from the mean electronic permittivity. The principal indices are listed lowest first, and the birefringence is their spread.", "Tensors have x along a and y in the plane of a and b, and a Born tensor is that of the atom at its site's listed position, with a row for each direction of the field. An element's sites are numbered in the structure's order.", "The listed frequencies are harmonic, at Γ and transverse, with each degenerate set given once. Stability away from Γ wasn't calculated.", "The static permittivity is for a cell that keeps its shape, so it leaves out any part from a piezoelectric strain.", "The remaining notes are on the crystal's structure and ground state.", "The gap in r²SCAN is typically 20 to 30% too narrow, by our tests.", "With spin–orbit coupling a gap in r²SCAN is usually too narrow, so it needn't be nearer the real one than the gap without."], "values": {"static_permittivity": 22.2, "electronic_permittivity": 4.1, "ionic_permittivity": 18.1, "refractive_index": 2.03, "principal_refractive_indices": [1.976, 2.036, 2.063], "birefringence": 0.087, "reflectance_below_the_gap": 0.115, "electronic_polarisability_Å3_per_formula_unit": 14.8, "static_permittivity_tensor": [[35.1, 0, 0], [0, 18.5, 0], [0, 0, 13.1]], "electronic_permittivity_tensor": [[4.26, 0, 0], [0, 4.15, 0], [0, 0, 3.91]], "born_charges_e": [{"site": "Pb", "mean": 3.76, "tensor": [[3.8, 0, 0], [0, 3.99, 0.15], [0, -0.08, 3.48]]}, {"site": "Re", "mean": 4.15, "tensor": [[4.17, 0, 0], [0, 4.05, 0.15], [0, 0.16, 4.21]]}, {"site": "O1", "mean": -1.49, "tensor": [[-0.48, 0, 0], [0, -3.23, -0.52], [0, -0.3, -0.77]]}, {"site": "O2", "mean": -1.25, "tensor": [[-0.51, 0, 0], [0, -0.54, -0.07], [0, -0.07, -2.7]]}, {"site": "O3", "mean": -1.75, "tensor": [[-2.58, -1.33, -1.01], [-1.08, -1.31, -0.59], [-0.68, -0.39, -1.35]]}, {"site": "Cl", "mean": -1.66, "tensor": [[-1.82, 0, 0], [0, -1.64, 0.37], [0, 0.24, -1.53]]}], "infrared_active_frequencies_cm-1": [43, 50, 54, 58, 70, 74, 78, 88, 104, 126, 131, 162, 178, 192, 202, 203, 298, 325, 327, 336, 342, 348, 349, 352, 867, 904, 926, 936, 945, 1005, 1005], "permittivity_that_each_adds": [0.0, 9.43, 0.8, 2.82, 0.61, 0.4, 1.38, 1.24, 0.15, 0.01, 0.0, 0.16, 0.01, 0.35, 0.0, 0.01, 0.01, 0.02, 0.03, 0.13, 0.0, 0.03, 0.0, 0.02, 0.23, 0.0, 0.1, 0.11, 0.07, 0.0, 0.0], "other_optical_frequencies_cm-1": [30, 69, 84, 143, 178, 325, 358, 868], "highest_polar_longitudinal_frequency_cm-1": 1007}, "structure": {"cell": {"a": 5.718, "b": 9.446, "c": 4.516}, "sites": [["Pb", "2a", 0, 0.1774, 0], ["Re", "2a", 0, 0.6301, 0.0079], ["O", "2a", 0, 0.4559, 0.8926], ["O", "2a", 0, 0.6291, 0.3868], ["O", "4b", 0.2483, 0.2807, 0.3981], ["Cl", "2a", 0, 0.9632, 0.4337]], "relaxed_in": "r²SCAN", "starting_structure": "a measured one from the Crystallography Open Database"}, "ground_state": {"method": "r²SCAN", "program": "dft", "energy_above_hull_meV_per_atom": 0, "magnetic_order": "none"}, "notes_on_the_results": {"notes": ["Of the 18.1 that the ions add to the mean permittivity, 9.43 comes from the vibration at 50 cm⁻¹ (kinetic energy 54% Pb, 21% Cl and 17% Re) and 2.82 from that at 58 cm⁻¹ (49% Pb, 37% Re and 13% O). The polar vibrations' mean frequency, weighted by what each adds and taken over inverse squares, is 58 cm⁻¹.", "The lowest optical vibration's kinetic energy is 87% Pb, and the highest one's 100% O."]}, "run_times": {"this_property": ["r²SCAN DFPT Γ-point phonons, permittivity and Born charges with their ground state (14 atoms, 40 k-points, further k-points of its own for the field's response): 72 s on 16 vCPUs (Intel Xeon).", "r²SCAN DFPT Γ-point phonons with their ground state (14 atoms, 144 k-points): 81 s on 16 vCPUs (Intel Xeon).", "Together these used 41 vCPU-minutes."]}}